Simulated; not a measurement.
{"material": "amorphous SiO₂/largely crystalline HfO₂ with an oxide layer of 75% Ge and 25% Po", "family": "dipole layers between amorphous silica and largely crystalline hafnia", "design": {"dopant": "Po", "codopant": "Ge", "share": 75}, "added_cations_1e14_per_cm2": {"Ge": 5.44, "Po": 1.81}, "method": "Learned potentials made this structure. NEP89 quenched the two films, and PET-MAD relaxed them, and then, with every mass set to 25 u, melted the middle of the stack at 5000 K, held it at 3200 K for 4.5 ps, cooled it to 1400 K in 9 ps and then to 100 K, and relaxed it. r²SCAN at 500 eV (PAW, Γ point, dipole correction) then relaxed it for up to 12 steps, towards 0.12 eV/Å. Atoms tagged 0 stayed where the potentials put them, and those tagged 2 moved as one body. The undoped stacks' and crystalline oxides' values were calculated beforehand in the DFT code, with the same PAW files. A threshold shift is the vacuum step of a blank, which is the same stack with a layer of HfO₂, less this stack's.", "check_against_measurements": "This method missed its check: for six elements, differences between mean shifts were 0.32 V off, where 0.25 was allowed and predicting no change gives 0.44. That supports a large change's direction, and not its size. The other quantities are unchecked. No measured shift was compared for Ge. No measured shift was compared for Po.", "limits": "There is no silicon channel, gate metal or fixed charge, and the layer was put at the interface by hand. The potentials have no explicit long-range electrostatics. PET-MAD's energies favour large dipoles more than r²SCAN's do, so it probably exaggerates differences between layers. The slab's free faces can set its gap. The melt's height is fixed by an assumed volume for each oxide, which the added thickness mostly repeats.", "note": "This is one small glass. Its step scatters from glass to glass by 0.6 to 1.2 V, depending on the layer, so only the mean of many is a prediction. A state's shares are as the DFT code divides it among the atoms, and another division would give other shares.", "zero_of_the_shifts": "The blank only adds HfO₂ to HfO₂, which should shift nothing, yet its vacuum step lies 0.26 ± 0.05 V from that of the stack with no layer, for an unknown cause. So the zero of these shifts is unsure by about that much, and those from the blank were mostly more negative than the measured ones.", "threshold_shift_of_all_cells_V": {"mean": -0.609, "standard_error": 0.074, "cells": 126, "mean_from_the_stack_with_no_layer": -0.348}, "r2SCAN": {"vacuum_step_hafnia_less_silica_eV": -1.265, "slab_gap_eV": 4.043, "highest_filled_state_shares": {"O": 0.95, "Si": 0.0, "Hf": 0.05, "Ge": 0.0, "Po": 0.0}, "lowest_empty_state_shares": {"O": 0.49, "Si": 0.02, "Hf": 0.19, "Ge": 0.08, "Po": 0.21}, "threshold_shift_V": -0.235, "largest_force_left_eV_per_angstrom": 0.145, "dopants": {"Ge": {"effective_coordination_number": 4.25, "oxygen_bond_angstrom": 1.774, "share_of_its_oxygens_on_Si": 0.48, "share_of_its_oxygens_on_Hf": 0.43}, "Po": {"effective_coordination_number": 3.33, "oxygen_bond_angstrom": 2.049, "share_of_its_oxygens_on_Si": 0.29, "share_of_its_oxygens_on_Hf": 0.71}}, "Si_O_Si_bridges": 38, "oxygens_on_one_Si": 20, "O_O_bonds": 0}, "structure_from_the_learned_potentials": {"cell_angstrom": [10.5, 10.5, 29.0], "elements": "O Si O O O O Si O O O Si O O O Si O O Si O Si O Si O O O Si O Si Si O Si Si O O O O Si O O O O O Si O O O O O Si Si Si Si O O O O O O O O Si O O Si Si Si O O Si O Si O O Hf O Hf Hf Hf Hf O Hf O Hf Hf O O Hf O Hf O Hf O Hf O O Hf O O O Hf O Hf O O O O O O O O O O Hf O O O O O O O O O O O Hf Hf Hf O Hf O O Hf O O O O Hf O Hf O Hf O O O Ge O O Ge Ge O Ge O Ge O O O Ge O O O O O O Po Po O O O", "tags": "010100001001101001000101011101000010001111011110110101011011111010010011112211221221121212112222111112212221122121222111122212211112121112222121111111111111111111111111", "positions_angstrom": [[2.121, 7.28, 5.11], [4.379, 0.792, 11.056], [10.264, 1.556, 7.845], [5.75, 1.637, 17.227], [2.691, 8.242, 7.6], [8.355, 8.876, 6.665], [4.831, 10.38, 5.994], [0.05, 10.174, 5.884], [5.112, 8.301, 13.133], [6.27, 8.581, 8.233], [0.687, 0.964, 6.622], [0.379, 7.864, 12.206], [1.022, 2.69, 10.102], [10.127, 7.461, 5.481], [1.418, 6.97, 11.351], [0.096, 8.623, 7.897], [5.405, 4.219, 6.26], [6.189, 5.248, 9.807], [1.073, 3.748, 7.45], [0.381, 2.865, 8.604], [3.674, 9.359, 5.416], [8.471, 3.232, 10.188], [3.021, 3.514, 5.587], [5.081, 8.253, 10.506], [0.8, 4.905, 5.126], [6.776, 3.691, 14.996], [2.423, 5.11, 14.947], [4.314, 3.81, 11.823], [0.868, 6.426, 5.694], [2.929, 4.06, 11.087], [1.425, 3.586, 5.875], [3.498, 0.993, 8.217], [4.831, 1.484, 5.52], [4.603, 10.494, 7.586], [5.869, 0.48, 10.538], [6.742, 6.724, 6.503], [9.913, 8.779, 6.435], [4.023, 2.496, 7.819], [3.362, 0.885, 9.794], [1.08, 2.808, 13.072], [9.542, 9.397, 14.575], [9.552, 5.167, 14.011], [6.857, 8.356, 6.747], [7.026, 6.631, 9.956], [2.936, 7.41, 11.814], [9.502, 3.644, 9.03], [4.562, 2.206, 11.807], [1.055, 6.288, 7.313], [4.162, 8.473, 11.821], [8.495, 4.863, 12.818], [1.317, 7.613, 8.203], [6.535, 8.18, 9.78], [0.813, 2.128, 5.472], [0.855, 5.437, 11.656], [2.126, 0.716, 7.364], [2.698, 1.331, 18.108], [8.396, 6.685, 16.927], [6.137, 9.443, 5.751], [8.379, 1.613, 10.413], [1.376, 7.262, 9.76], [8.633, 0.183, 14.156], [9.46, 1.57, 14.122], [5.307, 4.894, 11.123], [5.452, 5.758, 6.873], [6.047, 0.916, 15.759], [3.242, 7.932, 6.082], [4.287, 6.706, 6.267], [1.261, 0.965, 15.228], [4.372, 2.923, 6.276], [5.309, 5.519, 8.48], [0.431, 2.217, 14.495], [8.984, 3.88, 11.617], [2.685, 6.902, 19.392], [9.541, 3.277, 19.732], [2.584, 3.44, 21.869], [4.334, 4.854, 22.355], [4.316, 5.668, 18.55], [9.759, 4.983, 16.175], [4.334, 10.102, 22.368], [6.088, 5.966, 22.074], [6.143, 8.848, 19.55], [9.583, 3.436, 21.873], [0.834, 4.852, 22.355], [6.271, 3.108, 19.788], [7.838, 4.638, 20.298], [2.584, 0.714, 22.072], [8.126, 8.668, 16.463], [4.333, 8.728, 23.84], [9.7, 7.373, 13.689], [7.83, 3.479, 23.827], [4.094, 8.689, 16.308], [4.132, 4.611, 20.287], [9.585, 2.186, 23.456], [2.583, 8.688, 21.885], [4.33, 3.482, 23.825], [0.835, 10.1, 22.368], [7.153, 4.205, 13.478], [0.885, 9.818, 20.14], [0.722, 2.228, 19.498], [2.726, 8.974, 19.576], [5.776, 6.855, 19.123], [7.836, 4.852, 22.358], [0.834, 6.286, 23.885], [7.793, 9.989, 20.277], [4.335, 1.043, 23.885], [6.081, 3.442, 21.871], [6.082, 8.69, 21.885], [9.35, 4.583, 18.223], [0.251, 3.322, 15.657], [0.835, 1.042, 23.886], [0.837, 3.481, 23.825], [2.002, 9.371, 17.542], [2.584, 7.433, 23.464], [7.818, 7.831, 14.462], [7.84, 6.286, 23.888], [9.584, 0.709, 22.077], [6.086, 0.714, 22.074], [7.962, 7.586, 19.679], [9.584, 9.434, 17.672], [5.764, 7.679, 15.811], [3.562, 6.537, 16.901], [9.585, 5.964, 22.07], [9.582, 8.686, 21.883], [4.334, 6.287, 23.884], [7.65, 5.915, 18.671], [7.833, 10.1, 22.37], [6.084, 2.19, 23.455], [0.255, 6.776, 15.328], [2.598, 3.015, 19.772], [6.275, 2.173, 14.748], [3.63, 2.553, 15.744], [2.585, 2.191, 23.454], [4.375, 9.833, 20.346], [2.583, 5.966, 22.069], [7.533, 0.137, 15.465], [4.518, 2.165, 19.435], [9.483, 8.962, 19.702], [7.834, 1.041, 23.89], [9.586, 7.432, 23.464], [0.834, 8.728, 23.84], [6.086, 7.435, 23.466], [6.827, 9.273, 17.732], [7.83, 8.726, 23.841], [1.071, 5.713, 17.33], [4.086, 2.265, 17.476], [5.492, 4.615, 15.553], [10.447, 7.221, 19.493], [1.117, 6.109, 19.047], [3.835, 4.116, 15.023], [7.097, 3.916, 9.698], [7.506, 0.242, 11.057], [4.292, 4.22, 13.355], [2.02, 6.56, 15.89], [7.8, 0.062, 12.771], [4.318, 8.792, 18.262], [1.046, 4.675, 20.09], [1.294, 3.72, 11.549], [2.601, 8.053, 15.154], [7.725, 9.128, 10.406], [4.85, 10.388, 15.529], [7.958, 2.166, 19.444], [6.08, 4.481, 18.338], [3.764, 10.056, 11.913], [0.888, 0.527, 17.275], [6.135, 6.794, 14.029], [7.994, 3.983, 15.963], [8.204, 6.408, 12.428], [3.277, 3.868, 17.993]]}, "structure_after_r2SCAN": {"cell_angstrom": [10.5, 10.5, 29.0], "elements": "O Si O O O O Si O O O Si O O O Si O O Si O Si O Si O O O Si O Si Si O Si Si O O O O Si O O O O O Si O O O O O Si Si Si Si O O O O O O O O Si O O Si Si Si O O Si O Si O O Hf O Hf Hf Hf Hf O Hf O Hf Hf O O Hf O Hf O Hf O Hf O O Hf O O O Hf O Hf O O O O O O O O O O Hf O O O O O O O O O O O Hf Hf Hf O Hf O O Hf O O O O Hf O Hf O Hf O O O Ge O O Ge Ge O Ge O Ge O O O Ge O O O O O O Po Po O O O", "tags": "010100001001101001000101011101000010001111011110110101011011111010010011112211221221121212112222111112212221122121222111122212211112121112222121111111111111111111111111", "positions_angstrom": [[2.121, 7.28, 5.11], [4.449, 0.826, 11.013], [10.264, 1.556, 7.845], [5.892, 1.857, 17.094], [2.691, 8.242, 7.6], [8.355, 8.876, 6.665], [4.831, 10.38, 5.994], [0.05, 10.174, 5.884], [5.105, 8.404, 13.207], [6.27, 8.581, 8.233], [0.687, 0.964, 6.622], [0.488, 7.942, 12.118], [1.038, 2.693, 10.092], [10.127, 7.461, 5.481], [1.526, 7.004, 11.324], [0.096, 8.623, 7.897], [5.405, 4.219, 6.26], [6.251, 5.266, 9.754], [1.073, 3.748, 7.45], [0.381, 2.865, 8.604], [3.674, 9.359, 5.416], [8.484, 3.29, 10.132], [3.021, 3.514, 5.587], [5.232, 8.242, 10.593], [0.8, 4.905, 5.126], [6.84, 3.903, 14.911], [2.509, 5.31, 14.827], [4.413, 3.834, 11.746], [0.868, 6.426, 5.694], [3.058, 4.027, 10.926], [1.425, 3.586, 5.875], [3.498, 0.993, 8.217], [4.831, 1.484, 5.52], [4.603, 10.494, 7.586], [5.917, 0.483, 10.442], [6.742, 6.724, 6.503], [9.913, 8.779, 6.435], [4.023, 2.496, 7.819], [3.382, 0.917, 9.796], [1.238, 2.909, 13.007], [9.641, 9.577, 14.45], [9.607, 5.33, 13.89], [6.857, 8.356, 6.747], [7.124, 6.63, 9.866], [3.035, 7.438, 11.787], [9.542, 3.703, 9.004], [4.692, 2.233, 11.763], [1.055, 6.288, 7.313], [4.238, 8.522, 11.838], [8.527, 5.046, 12.707], [1.317, 7.613, 8.203], [6.624, 8.182, 9.763], [0.813, 2.128, 5.472], [1.006, 5.465, 11.624], [2.126, 0.716, 7.364], [2.86, 1.583, 18.05], [8.569, 6.954, 16.783], [6.137, 9.443, 5.751], [8.428, 1.671, 10.339], [1.448, 7.271, 9.742], [8.737, 0.36, 14.016], [9.569, 1.739, 13.96], [5.427, 4.928, 11.103], [5.452, 5.758, 6.873], [6.177, 1.12, 15.638], [3.242, 7.932, 6.082], [4.287, 6.706, 6.267], [1.329, 1.119, 15.165], [4.372, 2.923, 6.276], [5.309, 5.519, 8.48], [0.53, 2.36, 14.403], [8.936, 3.987, 11.549], [2.865, 7.204, 19.242], [9.705, 3.574, 19.598], [2.808, 3.777, 21.715], [4.558, 5.191, 22.201], [4.517, 5.982, 18.381], [9.874, 5.18, 16.034], [4.558, 10.439, 22.214], [6.312, 6.303, 21.92], [6.353, 9.154, 19.393], [9.807, 3.774, 21.719], [1.058, 5.189, 22.201], [6.437, 3.458, 19.652], [8.045, 4.966, 20.153], [2.808, 1.051, 21.918], [8.344, 8.933, 16.336], [4.557, 9.065, 23.686], [9.744, 7.528, 13.55], [8.054, 3.816, 23.673], [4.148, 8.937, 16.174], [4.378, 4.939, 20.128], [9.809, 2.523, 23.303], [2.807, 9.025, 21.731], [4.554, 3.819, 23.672], [1.059, 10.437, 22.214], [7.166, 4.476, 13.41], [1.099, 10.127, 19.953], [0.891, 2.542, 19.365], [2.954, 9.281, 19.432], [5.978, 7.154, 18.994], [8.06, 5.189, 22.204], [1.058, 6.623, 23.732], [8.02, 10.305, 20.12], [4.558, 1.38, 23.731], [6.305, 3.779, 21.717], [6.306, 9.027, 21.731], [9.5, 4.834, 18.066], [0.324, 3.475, 15.556], [1.059, 1.379, 23.732], [1.061, 3.818, 23.671], [2.216, 9.642, 17.375], [2.808, 7.77, 23.31], [7.878, 8.027, 14.37], [8.063, 6.623, 23.734], [9.808, 1.046, 21.923], [6.31, 1.052, 21.92], [8.151, 7.904, 19.539], [9.822, 9.737, 17.524], [5.842, 7.863, 15.821], [3.641, 6.801, 16.759], [9.809, 6.301, 21.916], [9.806, 9.023, 21.729], [4.558, 6.624, 23.73], [7.836, 6.221, 18.537], [8.057, 10.437, 22.216], [6.308, 2.527, 23.301], [0.347, 6.949, 15.157], [2.764, 3.317, 19.645], [6.389, 2.378, 14.624], [3.695, 2.708, 15.677], [2.809, 2.528, 23.3], [4.594, 10.159, 20.185], [2.807, 6.304, 21.916], [7.661, 0.352, 15.33], [4.706, 2.478, 19.313], [9.687, 9.251, 19.578], [8.058, 1.378, 23.736], [9.81, 7.77, 23.31], [1.058, 9.065, 23.686], [6.31, 7.772, 23.312], [7.057, 9.58, 17.587], [8.053, 9.063, 23.687], [1.19, 5.967, 17.182], [4.244, 2.501, 17.395], [5.521, 4.781, 15.463], [10.611, 7.493, 19.321], [1.31, 6.406, 18.88], [3.87, 4.258, 14.928], [7.111, 3.914, 9.574], [7.563, 0.289, 10.947], [4.291, 4.276, 13.26], [2.112, 6.782, 15.732], [7.873, 0.169, 12.662], [4.517, 9.037, 18.118], [1.259, 4.986, 19.941], [1.435, 3.76, 11.464], [2.683, 8.269, 14.984], [7.815, 9.167, 10.33], [4.99, 10.592, 15.392], [8.113, 2.487, 19.343], [6.284, 4.8, 18.173], [3.836, 10.099, 11.877], [1.054, 0.765, 17.196], [6.194, 6.98, 14.087], [8.066, 4.232, 15.856], [8.312, 6.59, 12.292], [3.469, 4.151, 17.855]]}, "run_times": ["melt and quench of 2 cells with the learned potential PET-MAD, 64 runs (168 atoms): 3,401 to 5,595 s each on 4 vCPUs (AMD EPYC, Intel Xeon).", "r²SCAN relaxation, 128 runs (168 atoms): 415 to 2,333 s each on 16 vCPUs (AMD EPYC, Intel Xeon).", "HSE06 single point, 4 runs (168 atoms): 967 to 1,011 s each on 16 vCPUs (AMD EPYC)."]}